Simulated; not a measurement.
{"formula": "Rh4Zn2AlSn", "space_group": "P4/mmm", "property": "surface energy and work function", "of": {"face": "(1 0 1)", "termination": "half a plane of Zn, with 2 Rh at 0.88 Å beneath it as cut"}, "method": {"name": "r²SCAN on a slab", "program": "dft", "known_error": "In our r²SCAN tests, work functions were 0.2 eV too low on average and up to 0.7 (37 faces of 16 crystals), and five elements' mean surface energies within 21% of measurement; compounds' are untested."}, "notes": ["The surface stress is rough: in our test on one face of a metal, it went from 0.8 to 1.9 N/m with the mesh and the thickness.", "The cut leaves half of one plane on each side, and a face that ends in a whole plane can have very different values.", "The cut breaks 25.0 Rh–Zn (2.60 to 2.66 Å), 15.6 Rh–Rh (2.94 to 3.04 Å), 9.4 Zn–Al (3.04 to 3.05 Å), 9.4 Zn–Sn (3.04 to 3.05 Å), 6.2 Rh–Al (2.60 Å) and 6.2 Rh–Sn (2.66 Å) bonds per nm², for the two new faces together.", "The slab is bare and stoichiometric. A learned potential (PET-OMat) chose its cut and starting positions, from which r²SCAN relaxed it. A reconstruction may have been missed, and no other thickness was tried.", "The values leave out spin–orbit coupling."], "structure": {"cell": {"a": 4.298, "c": 6.091}, "sites": [["Rh", "4i", 0, 0.5, 0.2583], ["Zn", "1a", 0, 0, 0], ["Zn", "1d", 0.5, 0.5, 0.5], ["Al", "1b", 0, 0, 0.5], ["Sn", "1c", 0.5, 0.5, 0]], "relaxed_in": "r²SCAN", "starting_structure": "a calculated one from the Open Quantum Materials Database", "slab": {"atoms": 48, "thickness_A": 10.5, "surface_cell": {"a": 7.45, "b": 8.6, "gamma": 90.0}}}, "values": {"surface_energy_J_per_m2": 2.04, "work_function_eV": 4.42, "tensile_surface_stress_averaged_over_directions_N_per_m": 1.4, "outer_atoms_move_out_from_slab_middle_A": {"Zn": -0.14}}, "ground_state": {"method": "r²SCAN", "program": "dft", "energy_above_hull_meV_per_atom": 6, "magnetic_order": "none"}, "notes_on_the_results": {"notes": ["Another cut of this face gives 2.12 J/m², as the mean of its two sides.", "Another cut of this face gives 2.13 J/m², as the mean of its two sides."]}, "run_times": {"this_property": ["The learned potential PET-OMat, first guess at the structure, which DFT may not use (8 atoms): 7 s on 4 vCPUs (Intel Xeon).", "The learned potential PET-OMat, screening and relaxations of candidate slabs, 4 runs (at most 112 atoms): from 16 s (1 face) to 1.9 min (13 faces) on 16 vCPUs (Intel Xeon), summing to 3.1 min.", "r²SCAN relaxation in a fixed cell, 5 runs (cell with vacuum): from 22 s (24 atoms, 45 k-points, 5 steps) to 85 s (48 atoms, 36 k-points, 5 steps) on 16 vCPUs, summing to 3.5 min.", "r²SCAN single point, 7 runs: from 9 s (16 atoms, 891 k-points) to 1.8 min (48 atoms, 81 k-points, cell with vacuum) on 16 vCPUs, summing to 6.4 min.", "r²SCAN single point, 2 runs (8 atoms): 31 s (1,872 k-points) and 53 s (1,976 k-points) on 4 vCPUs (Intel Xeon).", "Together these used 3.6 vCPU-hours.", "These runs were for 5 cuts of its faces together."]}}